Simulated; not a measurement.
{"formula": "Sc3CrO6", "space_group": "R-3", "property": "the electronic and static permittivities, Born charges and optical vibrations at Γ", "method": {"name": "the dielectric response, starting from the crystal as relaxed in RPBE", "program": "our DFT code", "run_in": "RPBE", "as_run": ["Our DFT code calculated the response to a field and the vibrations at Γ by perturbation theory in RPBE, for the relaxed crystal, in its magnetic order and averaged over that order's domains."], "by_quantity": ["birefringence: RPBE, of the electrons alone, at long wavelengths; in size", "refractive index: RPBE, of the electrons alone, at long wavelengths"], "in_general": "Perturbation theory gives the electronic permittivity and, except in most magnets, the Born charges. Where it can't take the ground state's functional, another stands in. Harmonic vibrations give the ions' part. Against measurements, r²SCAN's electronic permittivity was typically 5% off (HSE06's 2%), at worst 31% high or 66% low, and the top frequency 3%. Across 120 crystals, r²SCAN's static permittivity was typically 4% off below 20, and 21% above. Our DFT code gives the electrons' response and force constants. A repeat uses VASP. Our own scripts take slopes where runs give only forces or Berry phases, impose symmetry and sum rules, find the modes, and apply Gonze and Lee's formulas."}, "notes": ["Our DFT code calculated the response to a field and the vibrations at Γ by perturbation theory in RPBE, for the relaxed crystal, in its magnetic order and averaged over that order's domains."], "structure": {"cell": {"a": 8.896, "c": 10.38}, "sites": [["Sc", "18f", 0.0427, 0.2669, 0.2053], ["Cr", "3a", 0, 0, 0], ["Cr", "3b", 0, 0, 0.5], ["O", "18f", 0.0254, 0.2091, 0.401], ["O", "18f", 0.0271, 0.1863, 0.8781]], "relaxed_in": "RPBE", "starting_structure": "a calculated one from the Alexandria database"}, "values": {"electronic_permittivity": 5.02, "static_permittivity": 16.3, "refractive_index": 2.24, "birefringence": 0.021, "lowest_optical_vibration_at_Γ_in_cm⁻¹": 158, "highest_vibration_at_Γ_without_the_longitudinal_shift_in_cm⁻¹": 642, "highest_vibration_at_Γ_with_the_longitudinal_shift_in_cm⁻¹": 677}, "notes_on_the_results": {"notes": ["Electronic permittivity ε∞, with the ions held: 5.05 in the plane of a and b and 4.95 along c, with a mean of 5.02. Well below the gap and above the vibrations, the mean gives a refractive index of 2.240, and the birefringence is 0.021, with the lower index for a field along c.", "Born charges in e, as means over directions: Sc +3.82, Cr1 +2.99 (principal values +2.60, +2.60 and +3.78), Cr2 +3.11 (principal values +2.27, +3.53 and +3.53), O1 −2.41 (principal values −3.16, −2.10 and −1.97), O2 −2.43 (principal values −3.12, −2.49 and −1.67).", "Static permittivity, with the ions free and the cell held: 16.7 in the plane of a and b and 15.4 along c, with a mean of 16.3. Of the 11.3 that the ions add to the mean, 2.24 comes from the vibration at 281 cm⁻¹ (kinetic energy 47% O, 30% Sc and 23% Cr), 2.06 from that at 365 cm⁻¹ (57% O, 29% Cr and 13% Sc) and 1.24 from that at 365 cm⁻¹ (68% O and 23% Cr). The lowest vibration that adds 0.1 or more is at 204 cm⁻¹ (42% Sc, 42% Cr and 16% O), and adds 0.10. The polar vibrations' mean frequency, weighted by what each adds and taken over inverse squares, is 334 cm⁻¹.", "Optical vibrations at Γ, without the longitudinal shift, run from 158 to 642 cm⁻¹, and number 57. The lowest one's kinetic energy is 61% Sc, 26% O and 14% Cr, and the highest one's 98% O. With the field that a long polar wave brings, the highest frequency in any direction is 677 cm⁻¹, and that vibration's kinetic energy is 72% O and 21% Sc."]}, "run_times": {"this_calculation": ["Our DFT code, RPBE DFPT Γ-point phonons, permittivity and Born charges with their ground state (40 atoms, 50 k-points, 144-point k-mesh for the field's response in a reduced basis, spin-polarised): 1.7 h on 32 vCPUs (AMD EPYC)."]}}